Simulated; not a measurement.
{"formula": "Fe4Al3", "space_group": "I4/mmm", "property": "relaxed structure and formation energy", "method": {"name": "r²SCAN", "program": "dft", "known_error": "On magnetic metals in our tests, it missed measured formation enthalpies by 0.08 eV per atom and volumes by 2% on average. Its competing phases and elements may have used one too. Put on one zero, their energies agreed within 0.13 meV per atom in nine of ten, but about one magnetic run in fifty ended in another state."}, "notes": ["A learned potential took the relaxation's first steps, and DFT finished it. No distortion of lower symmetry was looked for, except any that an order of spins or orbitals brings, so the crystal may be unstable against one.", "The hull is built from a list of measured and predicted phases of these elements, in the same method. Most of those were relaxed by a learned potential and then loosely by DFT, which in a few left the potential's cell as it was.", "In our tests the cohesive energies of 22 transition metals missed by 0.4 eV per atom on average, and a compound carries its elements' errors in proportion.", "The states at the Fermi level are averaged over about 0.1 eV.", "A label such as Fe1 counts that element's sites, in the structure's order.", "The formation energy is relative to ferromagnetic bcc Fe and fcc Al.", "Our list of phases has no other structure of this formula, so none was compared.", "r²SCAN puts the magnetic metals Cr, Fe and Co too low in energy beside many of their compounds, so one that has been made can seem unstable, most of all where that element is among its competing phases. In our tests, the formation energies of CoSb, Co₂P, Zr₂Co, HfCo₂, FeGe, FeSi and Cr₃Si lay about 0.1 to 0.2 eV per atom above measured ones, but those of Pt's alloys with Cr or Fe (CrPt₃, FePt, FePt₃ and Fe₃Pt) lay about as far below.", "r²SCAN can give a metal moments that are too large, or that the real one lacks, and can choose the wrong order."], "structure": {"cell": {"a": 3.05, "c": 19.151}, "sites": [["Fe", "4e", 0, 0, 0.1385], ["Fe", "4e", 0, 0, 0.4268], ["Al", "2a", 0, 0, 0], ["Al", "4e", 0, 0, 0.2931]], "relaxed_in": "r²SCAN", "before_relaxation": {"source": "a calculated one from the Alexandria database", "space_group": "I4/mmm", "cell": {"a": 3.022, "c": 19.413}, "sites": [["Fe", "4e", 0, 0, 0.1376], ["Fe", "4e", 0, 0, 0.4287], ["Al", "2a", 0, 0, 0], ["Al", "4e", 0, 0, 0.2945]]}}, "values": {"formation_energy_eV_per_atom": -0.198, "energy_above_hull_meV_per_atom": 38, "cohesive_energy_eV_per_atom": 4.4, "band_gap_eV": 0.0, "states_at_fermi_level_per_eV_per_atom": 0.33, "unenhanced_sommerfeld_coefficient_mJ_per_K2_per_mol_of_atoms": 0.79, "density_g_per_cm3": 5.67, "volume_Å3_per_atom": 12.72, "magnetic_order": "antiferromagnetic", "kind_of_order_is_decided_in_this_method": true, "net_moment_μB_per_formula_unit": 0.0, "dimensions_of_bonding": 3, "is_polar": false, "nearest_neighbours_Å": {"Fe–Fe": 2.49, "Fe–Al": 2.52}, "neighbours": {"Fe1": "4 Fe at 2.49 Å and 6 Al (4 at 2.52, 1 at 2.65 and 1 at 2.96 Å)", "Fe2": "5 Fe (4 at 2.49 and 1 at 2.80 Å) and 5 Al (1 at 2.56 and 4 at 2.57 Å)", "Al1": "10 Fe (8 at 2.57 and 2 at 2.65 Å) and 4 Al at 3.05 Å", "Al2": "6 Fe (4 at 2.52, 1 at 2.56 and 1 at 2.96 Å) and 8 Al (4 at 2.72 and 4 at 3.05 Å)"}, "lowest_mixture_of_other_formulas": [{"formula": "Fe2Al", "space_group": "P-3m1", "share_of_atoms": 0.6, "formation_energy_eV_per_atom": -0.227, "structure_is_from": "Alexandria"}, {"formula": "Fe3Al4", "space_group": "C2/m", "share_of_atoms": 0.4, "formation_energy_eV_per_atom": -0.251, "structure_is_by_analogy": true}], "energy_above_that_mixture_meV_per_atom": 38}, "notes_on_the_results": {"notes": ["The relaxed crystal is itself among the listed phases, one from Alexandria."]}, "run_times": {"relaxation_and_ground_state": ["The learned potential PET-OMat, first guess at the structure, which DFT may not use (7 atoms): 9 s on 4 vCPUs (AMD EPYC).", "r²SCAN single point, 23 runs: from 4 s (7 atoms, 128 k-points, spin-polarised) to 60 s (7 atoms, 484 k-points, spin-polarised, light settings) on 4 vCPUs, summing to 7.2 min.", "r²SCAN relaxation, 5 runs (spin-polarised): from 19 s (14 atoms, 242 k-points, 5 steps) to 66 s (14 atoms, 242 k-points, 15 steps) on 4 vCPUs, summing to 2.9 min.", "r²SCAN single point (14 atoms, 242 k-points, spin-polarised, light settings): 2.7 min on 4 vCPUs (AMD EPYC 7R43).", "r²SCAN single point with band energies (14 atoms, 512 k-points, bands at 147 k-points, spin-polarised): 12 s on 16 vCPUs (AMD EPYC).", "Together these used 55 vCPU-minutes."]}}